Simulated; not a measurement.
{"material": "amorphous Si₀.₉Y₀.₁O₁.₉₅ on 4H-SiC", "family": "amorphous insulators on GaN and silicon carbide", "design": {"channel": "4H-SiC", "host": "Si", "guest": "Y", "share": 0.1, "nitrogen": 0}, "what": "one periodic stack of amorphous Si₀.₉Y₀.₁O₁.₉₅ and 4H-SiC(0001), with two interfaces", "formula": "Y4C120H24O82Si152", "method": "Quenched from the melt with the learned potential PET-MAD, and partly relaxed in r²SCAN with the channel's inner planes held. The barriers use this stack's line-up, HSE06 edges for the channel, and dielectric-dependent PBE0 edges for the vibrating glass. The channel is two mirrored halves, whose backs are capped with hydrogen and face each other across a gap.", "check_against_measurements": {"summary": "Barriers for holes were compared with 18 photoemission values from three groups, mostly of simple oxides on GaN. A change of insulator within one group's values was 0.63 eV off, against 1.03 eV for predicting no change, but among the metal oxides alone it was hardly better than predicting no change. Barriers for electrons failed the same check (1.6 eV off, no better than no change), and oxynitrides, the interface's own dipole and the other properties are unchecked.", "properties": {"barrier for holes": {"bar": "missed, with an error in a change of 0.63 eV, where 0.5 was allowed and predicting no change gives 1.03", "least_change_taken_as_resolved": "0.65 eV"}}, "failed": {"barrier for electrons": "an error in a change of 1.63 eV, against a bar of 0.50 and 1.60 for predicting no change"}}, "known_limit": "Against 12 measured cases on GaN and SiC, ten of this method's conduction edges were within about 0.8 eV, as often high as low. MgO's was about 3 eV too low, and that of an oxide of Al and Ti 1.5 eV too high. So a change in the barrier for electrons between insulators was no better than predicting none.", "caveats": ["By our own rule, a cell is partly crystallised if its cations' strongest Bragg peak is over half a perfect crystal's. Glassy ones have 0.15 to 0.4 of it, and some lie between.", "The hybrid's gaps of these glasses can miss those of real films by about 2 eV either way. Silica's is 9.9 eV against a measured 8.9 (Afanas'ev and Stesmans, 2000), and MgO's barriers on GaN are 2.3 eV for holes and 0.1 for electrons, against a measured 1.2 and 2.8 (Supardan and colleagues, 2019)."], "against_photoemission": "This very pair wasn't compared. In the check's SiO₂ on 4H-SiC, the insulator's conduction edge over the channel's valence edge is 0.13 eV above one group's measured value, and the barrier for holes is 0.88 eV above one group's measured value. This design may miss by another amount.", "quench_ps": 13.8, "partly_crystallised": false, "strongest_bragg_peak_of_the_cations": 0.221, "barriers_ev": {"electrons": 2.658, "holes": 3.058}, "r2scan_gap_at_one_k_point_ev": 2.762, "largest_force_left_ev_angstrom": 0.041, "structure_from_learned_potential": {"lattice_angstrom": [[9.228, 5.328, 0.0], [-9.228, 5.328, 0.0], [0.0, 0.0, 45.877]], "sites_fractional": [["Si", 0.003, 0.5043, 0.5978], ["Si", 0.1718, 0.8382, 0.5976], ["Si", 0.0038, 0.0023, 0.5994], ["Si", 0.171, 0.3304, 0.5969], ["Si", 0.328, 0.6616, 0.5968], ["Si", 0.3345, 0.1646, 0.5958], ["Si", 0.4984, 0.4967, 0.5965], ["Si", 0.6614, 0.8279, 0.5993], ["Si", 0.4984, 0.9983, 0.5957], ["Si", 0.6662, 0.3314, 0.5962], ["Si", 0.8295, 0.6616, 0.5986], ["Si", 0.8328, 0.1675, 0.5994], ["C", 0.1666, 0.6692, 0.5832], ["C", 0.3341, 0.9997, 0.5816], ["C", 0.1666, 0.1627, 0.5828], ["C", 0.3351, 0.4997, 0.5829], ["C", 0.4984, 0.83, 0.5843], ["C", 0.5, 0.3325, 0.5828], ["C", 0.666, 0.6654, 0.5842], ["C", 0.8319, 0.9981, 0.5864], ["C", 0.6676, 0.1657, 0.5839], ["C", 0.8342, 0.4993, 0.5838], ["C", 0.9983, 0.8309, 0.5861], ["C", 0.001, 0.3337, 0.5852], ["Si", 0.1666, 0.6674, 0.5423], ["Si", 0.3331, 0.9997, 0.5416], ["Si", 0.1662, 0.1655, 0.5423], ["Si", 0.3339, 0.5, 0.5422], ["Si", 0.4997, 0.8324, 0.5427], ["Si", 0.4997, 0.3332, 0.542], ["Si", 0.6666, 0.6667, 0.5427], ["Si", 0.8331, 0.9997, 0.5436], ["Si", 0.6671, 0.1668, 0.5425], ["Si", 0.8338, 0.5002, 0.5425], ["Si", 0.9995, 0.8328, 0.5434], ["Si", 0.9998, 0.3332, 0.5432], ["C", 0.1667, 0.5, 0.5289], ["C", 0.3333, 0.8333, 0.5289], ["C", 0.1667, 1.0, 0.5289], ["C", 0.3333, 0.3333, 0.5289], ["C", 0.5, 0.6667, 0.5289], ["C", 0.5, 0.1667, 0.5289], ["C", 0.6667, 0.5, 0.5289], ["C", 0.8333, 0.8333, 0.5289], ["C", 0.6667, 1.0, 0.5289], ["C", 0.8333, 0.3333, 0.5289], ["C", 0.0, 0.6667, 0.5289], ["C", 0.0, 0.1667, 0.5289], ["Si", 0.1667, 0.5, 0.4876], ["Si", 0.3333, 0.8333, 0.4876], ["Si", 0.1667, 1.0, 0.4876], ["Si", 0.3333, 0.3333, 0.4876], ["Si", 0.5, 0.6667, 0.4876], ["Si", 0.5, 0.1667, 0.4876], ["Si", 0.6667, 0.5, 0.4876], ["Si", 0.8333, 0.8333, 0.4876], ["Si", 0.6667, 1.0, 0.4876], ["Si", 0.8333, 0.3333, 0.4876], ["Si", 0.0, 0.6667, 0.4876], ["Si", 0.0, 0.1667, 0.4876], ["C", 0.1667, 0.6667, 0.4738], ["C", 0.3333, 0.0, 0.4738], ["C", 0.1667, 0.1667, 0.4738], ["C", 0.3333, 0.5, 0.4738], ["C", 0.5, 0.8333, 0.4738], ["C", 0.5, 0.3333, 0.4738], ["C", 0.6667, 0.6667, 0.4738], ["C", 0.8333, 0.0, 0.4738], ["C", 0.6667, 0.1667, 0.4738], ["C", 0.8333, 0.5, 0.4738], ["C", 0.0, 0.8333, 0.4738], ["C", 0.0, 0.3333, 0.4738], ["Si", 0.1667, 0.6667, 0.4327], ["Si", 0.3333, 0.0, 0.4327], ["Si", 0.1667, 0.1667, 0.4327], ["Si", 0.3333, 0.5, 0.4327], ["Si", 0.5, 0.8333, 0.4327], ["Si", 0.5, 0.3333, 0.4327], ["Si", 0.6667, 0.6667, 0.4327], ["Si", 0.8333, 0.0, 0.4327], ["Si", 0.6667, 0.1667, 0.4327], ["Si", 0.8333, 0.5, 0.4327], ["Si", 0.0, 0.8333, 0.4327], ["Si", 0.0, 0.3333, 0.4327], ["C", 1.0, 0.5, 0.4191], ["C", 0.1667, 0.8333, 0.4191], ["C", 0.0, 0.0, 0.4191], ["C", 0.1667, 0.3333, 0.4191], ["C", 0.3333, 0.6667, 0.4191], ["C", 0.3333, 0.1667, 0.4191], ["C", 0.5, 0.5, 0.4191], ["C", 0.6667, 0.8333, 0.4191], ["C", 0.5, 1.0, 0.4191], ["C", 0.6667, 0.3333, 0.4191], ["C", 0.8333, 0.6667, 0.4191], ["C", 0.8333, 0.1667, 0.4191], ["Si", 1.0, 0.5, 0.3778], ["Si", 0.1667, 0.8333, 0.3778], ["Si", 0.0, 0.0, 0.3778], ["Si", 0.1667, 0.3333, 0.3778], ["Si", 0.3333, 0.6667, 0.3778], ["Si", 0.3333, 0.1667, 0.3778], ["Si", 0.5, 0.5, 0.3778], ["Si", 0.6667, 0.8333, 0.3778], ["Si", 0.5, 1.0, 0.3778], ["Si", 0.6667, 0.3333, 0.3778], ["Si", 0.8333, 0.6667, 0.3778], ["Si", 0.8333, 0.1667, 0.3778], ["C", 0.1667, 0.6667, 0.3641], ["C", 0.3333, 0.0, 0.3641], ["C", 0.1667, 0.1667, 0.3641], ["C", 0.3333, 0.5, 0.3641], ["C", 0.5, 0.8333, 0.3641], ["C", 0.5, 0.3333, 0.3641], ["C", 0.6667, 0.6667, 0.3641], ["C", 0.8333, 0.0, 0.3641], ["C", 0.6667, 0.1667, 0.3641], ["C", 0.8333, 0.5, 0.3641], ["C", 0.0, 0.8333, 0.3641], ["C", 0.0, 0.3333, 0.3641], ["H", 0.1667, 0.6667, 0.3407], ["H", 0.3333, 0.0, 0.3407], ["H", 0.1667, 0.1667, 0.3407], ["H", 0.3333, 0.5, 0.3407], ["H", 0.5, 0.8333, 0.3407], ["H", 0.5, 0.3333, 0.3407], ["H", 0.6667, 0.6667, 0.3407], ["H", 0.8333, 0.0, 0.3407], ["H", 0.6667, 0.1667, 0.3407], ["H", 0.8333, 0.5, 0.3407], ["H", 0.0, 0.8333, 0.3407], ["H", 0.0, 0.3333, 0.3407], ["Si", 0.0019, 0.5052, 0.0008], ["Si", 0.1689, 0.8366, 0.0002], ["Si", 0.9986, 0.0032, 0.0011], ["Si", 0.1636, 0.3396, 0.0022], ["Si", 0.332, 0.6689, 0.0012], ["Si", 0.3347, 0.1734, 0.0009], ["Si", 0.4948, 0.4983, 0.9996], ["Si", 0.6649, 0.8368, 0.0015], ["Si", 0.4929, 0.0083, 0.9981], ["Si", 0.6717, 0.3448, 0.9987], ["Si", 0.8329, 0.6738, 0.0001], ["Si", 0.8326, 0.1696, 0.9983], ["C", 0.167, 0.6705, 0.0147], ["C", 0.3306, 0.0049, 0.0142], ["C", 0.1656, 0.1712, 0.0133], ["C", 0.3338, 0.5035, 0.0149], ["C", 0.4979, 0.8404, 0.0121], ["C", 0.5028, 0.3375, 0.0139], ["C", 0.6626, 0.6667, 0.0137], ["C", 0.8323, 0.0045, 0.0143], ["C", 0.6653, 0.1716, 0.0112], ["C", 0.8362, 0.5079, 0.0131], ["C", 0.0015, 0.8369, 0.0138], ["C", 0.9946, 0.335, 0.0145], ["Si", 0.1666, 0.6672, 0.0553], ["Si", 0.333, 0.0008, 0.0551], ["Si", 0.1664, 0.1671, 0.055], ["Si", 0.3339, 0.5008, 0.0554], ["Si", 0.4995, 0.835, 0.0545], ["Si", 0.501, 0.3341, 0.0549], ["Si", 0.6656, 0.6661, 0.0549], ["Si", 0.8333, 0.0013, 0.0551], ["Si", 0.6663, 0.1675, 0.0539], ["Si", 0.8338, 0.5015, 0.0547], ["Si", 0.0004, 0.8336, 0.0549], ["Si", 0.9985, 0.3331, 0.0552], ["C", 0.1667, 0.5, 0.0685], ["C", 0.3333, 0.8333, 0.0685], ["C", 0.1667, 1.0, 0.0685], ["C", 0.3333, 0.3333, 0.0685], ["C", 0.5, 0.6667, 0.0685], ["C", 0.5, 0.1667, 0.0685], ["C", 0.6667, 0.5, 0.0685], ["C", 0.8333, 0.8333, 0.0685], ["C", 0.6667, 1.0, 0.0685], ["C", 0.8333, 0.3333, 0.0685], ["C", 0.0, 0.6667, 0.0685], ["C", 0.0, 0.1667, 0.0685], ["Si", 0.1667, 0.5, 0.1098], ["Si", 0.3333, 0.8333, 0.1098], ["Si", 0.1667, 1.0, 0.1098], ["Si", 0.3333, 0.3333, 0.1098], ["Si", 0.5, 0.6667, 0.1098], ["Si", 0.5, 0.1667, 0.1098], ["Si", 0.6667, 0.5, 0.1098], ["Si", 0.8333, 0.8333, 0.1098], ["Si", 0.6667, 1.0, 0.1098], ["Si", 0.8333, 0.3333, 0.1098], ["Si", 0.0, 0.6667, 0.1098], ["Si", 0.0, 0.1667, 0.1098], ["C", 0.1667, 0.6667, 0.1235], ["C", 0.3333, 0.0, 0.1235], ["C", 0.1667, 0.1667, 0.1235], ["C", 0.3333, 0.5, 0.1235], ["C", 0.5, 0.8333, 0.1235], ["C", 0.5, 0.3333, 0.1235], ["C", 0.6667, 0.6667, 0.1235], ["C", 0.8333, 0.0, 0.1235], ["C", 0.6667, 0.1667, 0.1235], ["C", 0.8333, 0.5, 0.1235], ["C", 0.0, 0.8333, 0.1235], ["C", 0.0, 0.3333, 0.1235], ["Si", 0.1667, 0.6667, 0.1647], ["Si", 0.3333, 0.0, 0.1647], ["Si", 0.1667, 0.1667, 0.1647], ["Si", 0.3333, 0.5, 0.1647], ["Si", 0.5, 0.8333, 0.1647], ["Si", 0.5, 0.3333, 0.1647], ["Si", 0.6667, 0.6667, 0.1647], ["Si", 0.8333, 0.0, 0.1647], ["Si", 0.6667, 0.1667, 0.1647], ["Si", 0.8333, 0.5, 0.1647], ["Si", 0.0, 0.8333, 0.1647], ["Si", 0.0, 0.3333, 0.1647], ["C", 1.0, 0.5, 0.1783], ["C", 0.1667, 0.8333, 0.1783], ["C", 0.0, 0.0, 0.1783], ["C", 0.1667, 0.3333, 0.1783], ["C", 0.3333, 0.6667, 0.1783], ["C", 0.3333, 0.1667, 0.1783], ["C", 0.5, 0.5, 0.1783], ["C", 0.6667, 0.8333, 0.1783], ["C", 0.5, 1.0, 0.1783], ["C", 0.6667, 0.3333, 0.1783], ["C", 0.8333, 0.6667, 0.1783], ["C", 0.8333, 0.1667, 0.1783], ["Si", 1.0, 0.5, 0.2195], ["Si", 0.1667, 0.8333, 0.2195], ["Si", 0.0, 0.0, 0.2195], ["Si", 0.1667, 0.3333, 0.2195], ["Si", 0.3333, 0.6667, 0.2195], ["Si", 0.3333, 0.1667, 0.2195], ["Si", 0.5, 0.5, 0.2195], ["Si", 0.6667, 0.8333, 0.2195], ["Si", 0.5, 1.0, 0.2195], ["Si", 0.6667, 0.3333, 0.2195], ["Si", 0.8333, 0.6667, 0.2195], ["Si", 0.8333, 0.1667, 0.2195], ["C", 0.1667, 0.6667, 0.2333], ["C", 0.3333, 0.0, 0.2333], ["C", 0.1667, 0.1667, 0.2333], ["C", 0.3333, 0.5, 0.2333], ["C", 0.5, 0.8333, 0.2333], ["C", 0.5, 0.3333, 0.2333], ["C", 0.6667, 0.6667, 0.2333], ["C", 0.8333, 0.0, 0.2333], ["C", 0.6667, 0.1667, 0.2333], ["C", 0.8333, 0.5, 0.2333], ["C", 0.0, 0.8333, 0.2333], ["C", 0.0, 0.3333, 0.2333], ["H", 0.1667, 0.6667, 0.2566], ["H", 0.3333, 0.0, 0.2566], ["H", 0.1667, 0.1667, 0.2566], ["H", 0.3333, 0.5, 0.2566], ["H", 0.5, 0.8333, 0.2566], ["H", 0.5, 0.3333, 0.2566], ["H", 0.6667, 0.6667, 0.2566], ["H", 0.8333, 0.0, 0.2566], ["H", 0.6667, 0.1667, 0.2566], ["H", 0.8333, 0.5, 0.2566], ["H", 0.0, 0.8333, 0.2566], ["H", 0.0, 0.3333, 0.2566], ["O", 0.8589, 0.6229, 0.8484], ["Si", 0.8677, 0.8059, 0.7044], ["Si", 0.6555, 0.7873, 0.7944], ["O", 0.5184, 0.0148, 0.872], ["Si", 0.657, 0.481, 0.6461], ["O", 0.4848, 0.9991, 0.6312], ["O", 0.5438, 0.3725, 0.788], ["O", 0.174, 0.4913, 0.9185], ["O", 0.3594, 0.8419, 0.8303], ["O", 0.5603, 0.3904, 0.8442], ["O", 0.196, 0.3256, 0.6305], ["Si", 0.3837, 0.8179, 0.7964], ["O", 0.7642, 0.2863, 0.9185], ["O", 0.9793, 0.2243, 0.9116], ["Y", 0.0558, 0.5205, 0.7467], ["Si", 0.1564, 0.3383, 0.9048], ["Si", 0.7196, 0.83, 0.8908], ["O", 0.6641, 0.3453, 0.632], ["O", 0.3404, 0.4314, 0.7675], ["Y", 0.4525, 0.5011, 0.8577], ["O", 0.286, 0.0127, 0.7318], ["O", 0.6828, 0.8381, 0.9662], ["O", 0.2484, 0.5775, 0.7245], ["O", 0.3434, 0.1873, 0.9654], ["O", 0.2113, 0.7091, 0.6778], ["Si", 0.3256, 0.7055, 0.7015], ["O", 0.0185, 0.5313, 0.6334], ["O", 0.313, 0.6501, 0.9656], ["O", 0.8197, 0.8654, 0.9194], ["O", 0.097, 0.7349, 0.7502], ["O", 0.1603, 0.364, 0.9675], ["Y", 0.8722, 0.2198, 0.7985], ["O", 0.4537, 0.6921, 0.6824], ["Si", 0.6947, 0.4921, 0.7127], ["O", 0.2319, 0.3784, 0.874], ["O", 0.0895, 0.4027, 0.786], ["O", 0.6944, 0.3796, 0.9637], ["O", 0.7047, 0.6743, 0.8819], ["O", 0.8822, 0.8581, 0.7378], ["O", 0.3827, 0.8642, 0.9187], ["Si", 0.8291, 0.8454, 0.9531], ["O", 0.8785, 0.7192, 0.7913], ["Y", 0.3121, 0.3976, 0.6694], ["Si", 0.1442, 0.9526, 0.8886], ["Si", 0.3993, 0.3247, 0.9428], ["O", 0.6496, 0.9788, 0.6756], ["O", 0.8395, 0.6438, 0.7073], ["O", 0.8366, 0.1704, 0.9626], ["Si", 0.5102, 0.4748, 0.767], ["O", 0.7303, 0.2996, 0.812], ["O", 0.8316, 0.7005, 0.9645], ["O", 0.7976, 0.6304, 0.6345], ["Si", 0.1684, 0.5085, 0.9527], ["O", 0.3028, 0.6379, 0.6318], ["O", 0.459, 0.1287, 0.825], ["O", 0.5627, 0.4696, 0.7335], ["Si", 0.6977, 0.3857, 0.9279], ["O", 0.1439, 0.4468, 0.6738], ["O", 0.5964, 0.651, 0.7728], ["O", 0.8051, 0.9592, 0.8683], ["O", 0.7729, 0.4094, 0.7269], ["Si", 0.7443, 0.2436, 0.7241], ["O", 0.4098, 0.8619, 0.7172], ["Si", 0.5808, 0.3021, 0.8178], ["Si", 0.3986, 0.9929, 0.847], ["O", 0.5493, 0.7872, 0.8912], ["O", 0.9304, 0.0982, 0.6793], ["O", 0.6847, 0.0244, 0.9164], ["O", 0.9635, 0.8965, 0.8353], ["O", 0.0188, 0.0126, 0.6346], ["O", 0.7232, 0.7856, 0.6887], ["O", 0.8002, 0.5302, 0.9088], ["Si", 0.1603, 0.5763, 0.6541], ["O", 0.473, 0.471, 0.964], ["O", 0.2512, 0.9592, 0.8633], ["O", 0.3852, 0.039, 0.6794], ["O", 0.3376, 0.9185, 0.7786], ["O", 0.2062, 0.1784, 0.68], ["O", 0.8222, 0.1723, 0.635], ["Si", 0.266, 0.4926, 0.7909], ["O", 0.8479, 0.246, 0.7499], ["O", 0.35, 0.515, 0.8207], ["O", 0.2893, 0.6559, 0.7833], ["O", 0.1877, 0.8388, 0.9645], ["Si", 0.3173, 0.9358, 0.9412], ["O", 0.0246, 0.5104, 0.9651], ["Si", 0.0518, 0.0574, 0.6692], ["O", 0.8188, 0.9237, 0.7855], ["Si", 0.6136, 0.8149, 0.6698], ["O", 0.6829, 0.7227, 0.8253], ["O", 0.528, 0.3372, 0.9211], ["O", 0.617, 0.4458, 0.6803], ["Si", 0.8483, 0.6501, 0.8835], ["O", 0.9765, 0.9853, 0.9656], ["Si", 0.9282, 0.8678, 0.7713], ["Si", 0.53, 0.928, 0.8997], ["O", 0.349, 0.1524, 0.6314], ["O", 0.4641, 0.0185, 0.9629], ["O", 0.0034, 0.7881, 0.8927], ["Si", 0.4148, 0.0148, 0.7129], ["O", 0.2386, 0.998, 0.9192], ["O", 0.8018, 0.244, 0.6912], ["O", 0.9736, 0.155, 0.8319], ["O", 0.1028, 0.962, 0.7742], ["Si", 0.8462, 0.7336, 0.8256], ["Si", 0.3509, 0.0116, 0.6455], ["Si", 0.8234, 0.1783, 0.9269], ["O", 0.0099, 0.9059, 0.6859], ["Si", 0.8034, 0.1269, 0.6692], ["O", 0.5568, 0.8633, 0.7952], ["Si", 0.2032, 0.9017, 0.7584], ["Si", 0.9651, 0.0325, 0.8527], ["O", 0.6396, 0.8052, 0.6349], ["O", 0.2017, 0.8693, 0.6331], ["O", 0.2635, 0.2986, 0.9239], ["O", 0.0839, 0.0608, 0.879], ["O", 0.5712, 0.1363, 0.7254], ["O", 0.5122, 0.486, 0.6334]]}, "structure_after_r2scan": {"lattice_angstrom": [[9.228, 5.328, 0.0], [-9.228, 5.328, 0.0], [0.0, 0.0, 45.877]], "sites_fractional": [["Si", 0.0027, 0.5027, 0.5977], ["Si", 0.1717, 0.8363, 0.5974], ["Si", 0.0035, 0.0004, 0.599], ["Si", 0.1708, 0.3287, 0.5967], ["Si", 0.3276, 0.6598, 0.5967], ["Si", 0.3345, 0.163, 0.5958], ["Si", 0.4987, 0.4952, 0.5963], ["Si", 0.6621, 0.8261, 0.5989], ["Si", 0.4989, 0.997, 0.5957], ["Si", 0.6664, 0.3298, 0.5958], ["Si", 0.8295, 0.6599, 0.5984], ["Si", 0.833, 0.1654, 0.5991], ["C", 0.1665, 0.6677, 0.5831], ["C", 0.3343, 0.9983, 0.5816], ["C", 0.1666, 0.1612, 0.5828], ["C", 0.3352, 0.4985, 0.583], ["C", 0.4984, 0.8286, 0.5844], ["C", 0.4999, 0.3309, 0.5827], ["C", 0.6662, 0.664, 0.584], ["C", 0.8321, 0.9966, 0.5861], ["C", 0.6678, 0.1642, 0.5838], ["C", 0.8344, 0.4979, 0.5836], ["C", 0.9984, 0.8296, 0.586], ["C", 0.0009, 0.3323, 0.5852], ["Si", 0.1666, 0.6672, 0.5424], ["Si", 0.3331, 0.9995, 0.5416], ["Si", 0.1664, 0.1652, 0.5423], ["Si", 0.3341, 0.4999, 0.5422], ["Si", 0.4996, 0.8321, 0.5428], ["Si", 0.4995, 0.3328, 0.542], ["Si", 0.6666, 0.6664, 0.5427], ["Si", 0.8331, 0.9994, 0.5436], ["Si", 0.6672, 0.1664, 0.5425], ["Si", 0.834, 0.5, 0.5425], ["Si", 0.9995, 0.8324, 0.5434], ["Si", 0.9998, 0.333, 0.5432], ["C", 0.1667, 0.5, 0.5289], ["C", 0.3333, 0.8333, 0.5289], ["C", 0.1667, 1.0, 0.5289], ["C", 0.3333, 0.3333, 0.5289], ["C", 0.5, 0.6667, 0.5289], ["C", 0.5, 0.1667, 0.5289], ["C", 0.6667, 0.5, 0.5289], ["C", 0.8333, 0.8333, 0.5289], ["C", 0.6667, 1.0, 0.5289], ["C", 0.8333, 0.3333, 0.5289], ["C", 0.0, 0.6667, 0.5289], ["C", 0.0, 0.1667, 0.5289], ["Si", 0.1667, 0.5, 0.4876], ["Si", 0.3333, 0.8333, 0.4876], ["Si", 0.1667, 1.0, 0.4876], ["Si", 0.3333, 0.3333, 0.4876], ["Si", 0.5, 0.6667, 0.4876], ["Si", 0.5, 0.1667, 0.4876], ["Si", 0.6667, 0.5, 0.4876], ["Si", 0.8333, 0.8333, 0.4876], ["Si", 0.6667, 1.0, 0.4876], ["Si", 0.8333, 0.3333, 0.4876], ["Si", 0.0, 0.6667, 0.4876], ["Si", 0.0, 0.1667, 0.4876], ["C", 0.1667, 0.6667, 0.4738], ["C", 0.3333, 0.0, 0.4738], ["C", 0.1667, 0.1667, 0.4738], ["C", 0.3333, 0.5, 0.4738], ["C", 0.5, 0.8333, 0.4738], ["C", 0.5, 0.3333, 0.4738], ["C", 0.6667, 0.6667, 0.4738], ["C", 0.8333, 0.0, 0.4738], ["C", 0.6667, 0.1667, 0.4738], ["C", 0.8333, 0.5, 0.4738], ["C", 0.0, 0.8333, 0.4738], ["C", 0.0, 0.3333, 0.4738], ["Si", 0.1667, 0.6667, 0.4327], ["Si", 0.3333, 0.0, 0.4327], ["Si", 0.1667, 0.1667, 0.4327], ["Si", 0.3333, 0.5, 0.4327], ["Si", 0.5, 0.8333, 0.4327], ["Si", 0.5, 0.3333, 0.4327], ["Si", 0.6667, 0.6667, 0.4327], ["Si", 0.8333, 0.0, 0.4327], ["Si", 0.6667, 0.1667, 0.4327], ["Si", 0.8333, 0.5, 0.4327], ["Si", 0.0, 0.8333, 0.4327], ["Si", 0.0, 0.3333, 0.4327], ["C", 1.0, 0.5, 0.4191], ["C", 0.1667, 0.8333, 0.4191], ["C", 0.0, 0.0, 0.4191], ["C", 0.1667, 0.3333, 0.4191], ["C", 0.3333, 0.6667, 0.4191], ["C", 0.3333, 0.1667, 0.4191], ["C", 0.5, 0.5, 0.4191], ["C", 0.6667, 0.8333, 0.4191], ["C", 0.5, 1.0, 0.4191], ["C", 0.6667, 0.3333, 0.4191], ["C", 0.8333, 0.6667, 0.4191], ["C", 0.8333, 0.1667, 0.4191], ["Si", 1.0, 0.5, 0.3778], ["Si", 0.1667, 0.8333, 0.3778], ["Si", 0.0, 0.0, 0.3778], ["Si", 0.1667, 0.3333, 0.3778], ["Si", 0.3333, 0.6667, 0.3778], ["Si", 0.3333, 0.1667, 0.3778], ["Si", 0.5, 0.5, 0.3778], ["Si", 0.6667, 0.8333, 0.3778], ["Si", 0.5, 1.0, 0.3778], ["Si", 0.6667, 0.3333, 0.3778], ["Si", 0.8333, 0.6667, 0.3778], ["Si", 0.8333, 0.1667, 0.3778], ["C", 0.1667, 0.6667, 0.3641], ["C", 0.3333, 0.0, 0.3641], ["C", 0.1667, 0.1667, 0.3641], ["C", 0.3333, 0.5, 0.3641], ["C", 0.5, 0.8333, 0.3641], ["C", 0.5, 0.3333, 0.3641], ["C", 0.6667, 0.6667, 0.3641], ["C", 0.8333, 0.0, 0.3641], ["C", 0.6667, 0.1667, 0.3641], ["C", 0.8333, 0.5, 0.3641], ["C", 0.0, 0.8333, 0.3641], ["C", 0.0, 0.3333, 0.3641], ["H", 0.1667, 0.6667, 0.3407], ["H", 0.3333, 0.0, 0.3407], ["H", 0.1667, 0.1667, 0.3407], ["H", 0.3333, 0.5, 0.3407], ["H", 0.5, 0.8333, 0.3407], ["H", 0.5, 0.3333, 0.3407], ["H", 0.6667, 0.6667, 0.3407], ["H", 0.8333, 0.0, 0.3407], ["H", 0.6667, 0.1667, 0.3407], ["H", 0.8333, 0.5, 0.3407], ["H", 0.0, 0.8333, 0.3407], ["H", 0.0, 0.3333, 0.3407], ["Si", 0.0019, 0.5032, 0.0007], ["Si", 0.1695, 0.8349, 0.0001], ["Si", 0.9987, 0.0011, 0.0007], ["Si", 0.1639, 0.3375, 0.0019], ["Si", 0.3317, 0.6666, 0.0009], ["Si", 0.3348, 0.1717, 0.0005], ["Si", 0.4954, 0.4968, 0.9996], ["Si", 0.6657, 0.835, 0.001], ["Si", 0.4938, 0.0063, 0.9981], ["Si", 0.6717, 0.3418, 0.9988], ["Si", 0.8332, 0.6714, 0.0002], ["Si", 0.833, 0.1677, 0.9985], ["C", 0.1671, 0.669, 0.0146], ["C", 0.3313, 0.0037, 0.014], ["C", 0.1658, 0.1694, 0.013], ["C", 0.334, 0.5018, 0.0147], ["C", 0.4985, 0.8382, 0.0118], ["C", 0.503, 0.3357, 0.0137], ["C", 0.6628, 0.6653, 0.0136], ["C", 0.8326, 0.0028, 0.0141], ["C", 0.6658, 0.1697, 0.0113], ["C", 0.8361, 0.5057, 0.013], ["C", 0.0022, 0.8353, 0.0137], ["C", 0.9953, 0.3333, 0.0144], ["Si", 0.1665, 0.6669, 0.0552], ["Si", 0.333, 0.0007, 0.0549], ["Si", 0.1662, 0.1668, 0.0548], ["Si", 0.3339, 0.5005, 0.0553], ["Si", 0.4996, 0.8344, 0.0543], ["Si", 0.501, 0.3338, 0.0548], ["Si", 0.6655, 0.6656, 0.0548], ["Si", 0.8333, 0.001, 0.0549], ["Si", 0.6662, 0.167, 0.0539], ["Si", 0.834, 0.5012, 0.0547], ["Si", 0.0006, 0.8334, 0.0548], ["Si", 0.9985, 0.3328, 0.0551], ["C", 0.1667, 0.5, 0.0685], ["C", 0.3333, 0.8333, 0.0685], ["C", 0.1667, 1.0, 0.0685], ["C", 0.3333, 0.3333, 0.0685], ["C", 0.5, 0.6667, 0.0685], ["C", 0.5, 0.1667, 0.0685], ["C", 0.6667, 0.5, 0.0685], ["C", 0.8333, 0.8333, 0.0685], ["C", 0.6667, 1.0, 0.0685], ["C", 0.8333, 0.3333, 0.0685], ["C", 0.0, 0.6667, 0.0685], ["C", 0.0, 0.1667, 0.0685], ["Si", 0.1667, 0.5, 0.1098], ["Si", 0.3333, 0.8333, 0.1098], ["Si", 0.1667, 1.0, 0.1098], ["Si", 0.3333, 0.3333, 0.1098], ["Si", 0.5, 0.6667, 0.1098], ["Si", 0.5, 0.1667, 0.1098], ["Si", 0.6667, 0.5, 0.1098], ["Si", 0.8333, 0.8333, 0.1098], ["Si", 0.6667, 1.0, 0.1098], ["Si", 0.8333, 0.3333, 0.1098], ["Si", 0.0, 0.6667, 0.1098], ["Si", 0.0, 0.1667, 0.1098], ["C", 0.1667, 0.6667, 0.1235], ["C", 0.3333, 0.0, 0.1235], ["C", 0.1667, 0.1667, 0.1235], ["C", 0.3333, 0.5, 0.1235], ["C", 0.5, 0.8333, 0.1235], ["C", 0.5, 0.3333, 0.1235], ["C", 0.6667, 0.6667, 0.1235], ["C", 0.8333, 0.0, 0.1235], ["C", 0.6667, 0.1667, 0.1235], ["C", 0.8333, 0.5, 0.1235], ["C", 0.0, 0.8333, 0.1235], ["C", 0.0, 0.3333, 0.1235], ["Si", 0.1667, 0.6667, 0.1647], ["Si", 0.3333, 0.0, 0.1647], ["Si", 0.1667, 0.1667, 0.1647], ["Si", 0.3333, 0.5, 0.1647], ["Si", 0.5, 0.8333, 0.1647], ["Si", 0.5, 0.3333, 0.1647], ["Si", 0.6667, 0.6667, 0.1647], ["Si", 0.8333, 0.0, 0.1647], ["Si", 0.6667, 0.1667, 0.1647], ["Si", 0.8333, 0.5, 0.1647], ["Si", 0.0, 0.8333, 0.1647], ["Si", 0.0, 0.3333, 0.1647], ["C", 1.0, 0.5, 0.1783], ["C", 0.1667, 0.8333, 0.1783], ["C", 0.0, 0.0, 0.1783], ["C", 0.1667, 0.3333, 0.1783], ["C", 0.3333, 0.6667, 0.1783], ["C", 0.3333, 0.1667, 0.1783], ["C", 0.5, 0.5, 0.1783], ["C", 0.6667, 0.8333, 0.1783], ["C", 0.5, 1.0, 0.1783], ["C", 0.6667, 0.3333, 0.1783], ["C", 0.8333, 0.6667, 0.1783], ["C", 0.8333, 0.1667, 0.1783], ["Si", 1.0, 0.5, 0.2195], ["Si", 0.1667, 0.8333, 0.2195], ["Si", 0.0, 0.0, 0.2195], ["Si", 0.1667, 0.3333, 0.2195], ["Si", 0.3333, 0.6667, 0.2195], ["Si", 0.3333, 0.1667, 0.2195], ["Si", 0.5, 0.5, 0.2195], ["Si", 0.6667, 0.8333, 0.2195], ["Si", 0.5, 1.0, 0.2195], ["Si", 0.6667, 0.3333, 0.2195], ["Si", 0.8333, 0.6667, 0.2195], ["Si", 0.8333, 0.1667, 0.2195], ["C", 0.1667, 0.6667, 0.2333], ["C", 0.3333, 0.0, 0.2333], ["C", 0.1667, 0.1667, 0.2333], ["C", 0.3333, 0.5, 0.2333], ["C", 0.5, 0.8333, 0.2333], ["C", 0.5, 0.3333, 0.2333], ["C", 0.6667, 0.6667, 0.2333], ["C", 0.8333, 0.0, 0.2333], ["C", 0.6667, 0.1667, 0.2333], ["C", 0.8333, 0.5, 0.2333], ["C", 0.0, 0.8333, 0.2333], ["C", 0.0, 0.3333, 0.2333], ["H", 0.1667, 0.6667, 0.2566], ["H", 0.3333, 0.0, 0.2566], ["H", 0.1667, 0.1667, 0.2566], ["H", 0.3333, 0.5, 0.2566], ["H", 0.5, 0.8333, 0.2566], ["H", 0.5, 0.3333, 0.2566], ["H", 0.6667, 0.6667, 0.2566], ["H", 0.8333, 0.0, 0.2566], ["H", 0.6667, 0.1667, 0.2566], ["H", 0.8333, 0.5, 0.2566], ["H", 0.0, 0.8333, 0.2566], ["H", 0.0, 0.3333, 0.2566], ["O", 0.8617, 0.6076, 0.8486], ["Si", 0.8696, 0.7964, 0.7038], ["Si", 0.6577, 0.7695, 0.7944], ["O", 0.5208, 0.9998, 0.8718], ["Si", 0.657, 0.4773, 0.6458], ["O", 0.4852, 0.998, 0.6311], ["O", 0.5458, 0.3541, 0.7874], ["O", 0.1709, 0.4864, 0.9182], ["O", 0.3619, 0.8256, 0.8301], ["O", 0.5598, 0.3717, 0.8438], ["O", 0.1954, 0.3228, 0.6303], ["Si", 0.386, 0.8002, 0.7963], ["O", 0.759, 0.2742, 0.9182], ["O", 0.9796, 0.217, 0.9119], ["Y", 0.0626, 0.5063, 0.7458], ["Si", 0.1553, 0.3342, 0.9047], ["Si", 0.7224, 0.8167, 0.8904], ["O", 0.6637, 0.3422, 0.6316], ["O", 0.3422, 0.4128, 0.7669], ["Y", 0.4468, 0.4761, 0.8579], ["O", 0.2864, 0.9991, 0.7321], ["O", 0.6852, 0.8348, 0.9656], ["O", 0.2579, 0.5708, 0.724], ["O", 0.3434, 0.1858, 0.9648], ["O", 0.2126, 0.7036, 0.6783], ["Si", 0.3303, 0.6994, 0.701], ["O", 0.0174, 0.5291, 0.6334], ["O", 0.3115, 0.646, 0.9653], ["O", 0.8237, 0.8547, 0.9189], ["O", 0.1006, 0.7192, 0.7495], ["O", 0.1609, 0.3605, 0.967], ["Y", 0.8754, 0.206, 0.7981], ["O", 0.4555, 0.6854, 0.6811], ["Si", 0.6981, 0.4827, 0.7121], ["O", 0.2232, 0.3677, 0.8732], ["O", 0.0927, 0.3849, 0.7848], ["O", 0.6952, 0.3729, 0.9637], ["O", 0.7077, 0.6609, 0.8817], ["O", 0.8858, 0.8434, 0.7376], ["O", 0.3874, 0.8557, 0.9193], ["Si", 0.8309, 0.8404, 0.9529], ["O", 0.8807, 0.701, 0.7912], ["Y", 0.309, 0.3916, 0.669], ["Si", 0.1484, 0.9412, 0.8881], ["Si", 0.403, 0.3248, 0.9429], ["O", 0.6495, 0.9719, 0.675], ["O", 0.8417, 0.6342, 0.7058], ["O", 0.8366, 0.1665, 0.9627], ["Si", 0.5126, 0.4576, 0.7668], ["O", 0.7315, 0.2829, 0.8114], ["O", 0.8324, 0.6957, 0.9645], ["O", 0.7966, 0.6269, 0.6343], ["Si", 0.1672, 0.5044, 0.9525], ["O", 0.2998, 0.6342, 0.6317], ["O", 0.4608, 0.1108, 0.8244], ["O", 0.5663, 0.4564, 0.7332], ["Si", 0.6995, 0.3789, 0.9282], ["O", 0.1401, 0.4412, 0.6736], ["O", 0.5974, 0.6331, 0.7728], ["O", 0.8075, 0.9438, 0.8675], ["O", 0.7778, 0.4016, 0.7264], ["Si", 0.7452, 0.2345, 0.7238], ["O", 0.4163, 0.8558, 0.7164], ["Si", 0.5816, 0.2841, 0.8173], ["Si", 0.401, 0.9765, 0.8468], ["O", 0.5532, 0.7763, 0.8916], ["O", 0.9285, 0.0898, 0.6792], ["O", 0.6892, 0.0155, 0.9163], ["O", 0.9661, 0.8804, 0.8349], ["O", 0.0177, 0.0085, 0.6342], ["O", 0.7245, 0.7787, 0.6887], ["O", 0.8074, 0.5222, 0.9093], ["Si", 0.1582, 0.5723, 0.6541], ["O", 0.4754, 0.4704, 0.9639], ["O", 0.2532, 0.9444, 0.8626], ["O", 0.3838, 0.0321, 0.6795], ["O", 0.3406, 0.9, 0.7781], ["O", 0.2046, 0.1727, 0.6797], ["O", 0.8227, 0.167, 0.6347], ["Si", 0.2685, 0.4736, 0.7905], ["O", 0.8472, 0.2324, 0.7494], ["O", 0.3515, 0.4932, 0.8203], ["O", 0.2917, 0.6374, 0.7835], ["O", 0.19, 0.8359, 0.9644], ["Si", 0.3209, 0.9291, 0.9412], ["O", 0.0237, 0.5063, 0.9649], ["Si", 0.0506, 0.0506, 0.6688], ["O", 0.8202, 0.9046, 0.7851], ["Si", 0.6166, 0.8091, 0.6692], ["O", 0.6857, 0.7054, 0.8251], ["O", 0.5316, 0.3367, 0.921], ["O", 0.6191, 0.4391, 0.68], ["Si", 0.8525, 0.6388, 0.8835], ["O", 0.9771, 0.9812, 0.9652], ["Si", 0.9302, 0.8495, 0.7712], ["Si", 0.5337, 0.9166, 0.9001], ["O", 0.3488, 0.1491, 0.6314], ["O", 0.4665, 0.0165, 0.9627], ["O", 0.0079, 0.7773, 0.8923], ["Si", 0.4159, 0.0065, 0.7126], ["O", 0.2448, 0.9905, 0.9184], ["O", 0.8015, 0.2369, 0.6907], ["O", 0.9764, 0.1383, 0.8308], ["O", 0.1045, 0.9435, 0.7744], ["Si", 0.8487, 0.7171, 0.8255], ["Si", 0.3507, 0.0084, 0.6455], ["Si", 0.8235, 0.171, 0.9272], ["O", 0.0102, 0.8985, 0.6852], ["Si", 0.8032, 0.1202, 0.6687], ["O", 0.5582, 0.8445, 0.795], ["Si", 0.2056, 0.8855, 0.7585], ["Si", 0.9678, 0.0171, 0.852], ["O", 0.6429, 0.8009, 0.6345], ["O", 0.2025, 0.866, 0.6329], ["O", 0.272, 0.3035, 0.9228], ["O", 0.0879, 0.0486, 0.8781], ["O", 0.5716, 0.1306, 0.7249], ["O", 0.5123, 0.4828, 0.6333]]}, "definitions": "The barrier for holes is the channel's valence edge less the insulator's, and that for electrons is the insulator's conduction edge less the channel's. By our own rule, the glass's valence edge passes over one filled level for every 20 anions, which in oxides usually puts it 0.2 to 0.7 eV under the highest, and with nitrogen can put it further. Its conduction edge passes over up to as many empty levels that are spread over fewer than ten atoms.", "run_times": ["r²SCAN and HSE06 on the channel's crystal (8 atoms): 8 s on 16 vCPUs (Intel Xeon).", "melt, quench and vibrations of the glass with PET-MAD, 6 runs (115 atoms): 2,351 to 2,452 s each on 4 vCPUs (AMD EPYC).", "r²SCAN relaxation of the glass in the DFT code, 6 runs (115 atoms): 103 to 440 s each on 16 vCPUs (AMD EPYC).", "levels of the glass in the DFT code, once with HSE06 and twice with dielectric-dependent PBE0, 6 runs (115 atoms): 226 to 365 s each on 16 vCPUs (AMD EPYC).", "melt and quench of the insulator on the channel with PET-MAD, 10 runs (286 atoms): 726 to 3,423 s each on 16 vCPUs (AMD EPYC, Intel Xeon).", "r²SCAN relaxation of the stack in the DFT code, 10 runs (382 atoms): 170 to 627 s each on 16 vCPUs (AMD EPYC, Intel Xeon)."]}